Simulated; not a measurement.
{"reaction": "[Cd(C₃H₄N₂)(H₂O)₅]²⁺ + C₃H₄N₂ ⇌ [Cd(C₃H₄N₂)₂(H₂O)₄]²⁺ + H₂O", "what": "Binding of C₃H₄N₂, to give Cd(II) with 2 × pyrazole, at a net charge of +2", "ligand": {"name": "pyrazole", "as_a_neutral_molecule": "C₃H₄N₂", "SMILES_without_its_movable_protons,_and_with_its_donors_numbered": "c1cc[n-:1][n:2]1"}, "about": "An equilibrium in water at 25 °C and infinite dilution, of the sort that decides what wet etches, cleans and polishes dissolve and keep in solution. A complex here has one central atom, and is given in its lowest form found, with whatever number of bound waters that has. Ions and ligands are crossed to fill series, so many of these species would really precipitate, polymerise or react further, or form too slowly to be seen, and none of that is considered.", "series": ["Binding of C₃H₄N₂, to give M(II) with 2 × pyrazole, at a net charge of +2", "Binding of L, with a charge of 0, to give Cd(II) with 2 × L, at a net charge of +2", "Binding of C₃H₄N₂, to give Cd(II) with n × pyrazole, at a net charge of +2"], "method": {"solvent": "There are two models of the water, both inside a continuum. The fuller one gives each solute 12 explicit outer waters, beyond any that are bound to its centre. The other has no outer waters. The continuum has no hydrogen bonds, and hydrates small or highly charged ions too weakly, so without outer waters a reaction that neutralises charge is often too favourable by many powers of ten.", "structures": "The learned potential OrbMol-v2, with a cheap continuum and corrections from DFT, searched the number of bound waters, the donors, the protons' places, the shape and the conformation. The lowest forms were then relaxed in B3LYP-D4 by PySCF, in C-PCM water with SMD's radii, with def2-SVP on H to F, def2-TZVP on heavier atoms (less the main groups' f functions), and diffuse functions on N, chalcogens and halogens. They were ranked by their free energy in ωB97M-V, the main method, less 8 kJ/mol for each bound water, which is our estimate of its gain from outer waters. The lowest was given outer waters, as were any close second and any likely form with one or two more bound waters, which may last only among outer ones. The lowest of those was then taken, by that method and the potential's vibrations, or by DFT's own where those were in doubt. It's used in every method. The model with no outer waters uses the form from which that cluster was begun, which needn't be its own lowest. Except under its clusters, a species is described below as it is with no outer waters.", "outer_waters": "The learned potential searched about 250 arrangements of the outer waters on that form, and B3LYP-D4 relaxed the whole of the likeliest cluster in which the solute keeps its protons and ligands. Its vibrations are from one-sided differences of DFT's forces, less the potential's estimate of their anharmonic error. A solute X has the chemical potential of X(H₂O)₁₂, less that of (H₂O)₁₂ at a twelfth of the liquid's concentration. One minimum so stands for the liquid's many arrangements. Bound waters may come off as it relaxes, which leaves more than 12 outer ones, and those further ones are subtracted at water's own chemical potential. The solute's conformation isn't searched again among the waters, so it may keep an inner hydrogen bond that they would really open. A free ligand, or an ion with only water's ligands, usually has the mean of two or three independent searches. Any CCSD(T) value with outer waters is ωB97M-V's, plus what CCSD(T) changes in the reaction without them, in which each proton is for this counted as H₃O⁺ less H₂O. There is none if a species has another form among the waters.", "free_energies": "All methods share the terms for nuclear motion: a rigid rotor with B3LYP-D4's unscaled harmonic vibrations, from differences of its forces, with Grimme's free-rotor entropy for modes under about 100 cm⁻¹. Small imaginary wavenumbers, which waters' nearly free turns often give, count as real. The terms include the spin's multiplicity and the symmetry number, which for a complex and its clusters is that of its donors on the nearest ideal polyhedron, halved if it's chiral and its ligand isn't. A linear complex has the whole molecule's, if that is larger. Other forms, conformers and orbital degeneracy aren't counted. Solutes are at 1 mol/L, and water is the pure liquid.", "energies": "Final energies are single points by PySCF, in the def2-TZVPD basis with density fitting, in SMD's continuum of water at 25 °C, with SMD18's radii for Br and I and at least 2 Å for each metal. Elements past Kr have def2's scalar-relativistic core potentials, and there is no other relativity, no spin–orbit coupling and no counterpoise correction. The second continuum is C-PCM, with 1.2 times the van der Waals radii (1.32 Å for H, and at least 2.4 Å for metals) and no surface tensions. The values in a vacuum are on the same structures. There most ions with two or more negative charges don't bind their last electrons, which only the basis holds in.", "water": "With outer waters, a water molecule's chemical potential is the step from (H₂O)₁₂ to (H₂O)₁₃, by the means of about 16 searches of each. Without them, it's that of one molecule in the continuum, at 55.34 mol/L.", "properties": "Charges, spins and Wiberg's bond orders are of ωB97M-V's orbitals in SMD, in intrinsic atomic orbitals that are built on the free atoms' Hartree–Fock orbitals. The frontier levels are that calculation's too, where the lowest empty one is often a diffuse state, and the dipole is about the centre of mass.", "tests": "Of 464 species that were searched again with twice the starts, 13 came out over 14 kJ/mol lower with outer waters, which is 2.5 powers of ten in a constant, and 13 as much higher. The largest fall was 25 kJ/mol. Of 925 searches of outer waters on ions that had several, 1 ended over 25 kJ/mol above their middle one, or the lower of two. Such a stray is left out, but wouldn't be noticed in a complex with a ligand, which nearly always has only one. In 189 reactions with no outer waters, ωB97M-V/def2-QZVPPD was 2.9 kJ/mol from the main method on average (4.2% of their free energies' mean size). In 189 reactions with no outer waters, ωB97M-V by Psi4 was 0.9 kJ/mol from the main method on average (1.3% of their free energies' mean size).", "runs": "The runs below include those on rival forms, whose warnings needn't apply to the forms that are used."}, "results": [{"model": "with 12 outer waters", "equation": "[Cd(C₃H₄N₂)(H₂O)₅]²⁺ + C₃H₄N₂ ⇌ [Cd(C₃H₄N₂)₂(H₂O)₄]²⁺ + H₂O", "known_error": "Against 553 binding constants that were measured, or follow from measured constants, ωB97M-V's values with 12 outer waters were 2.5 powers of ten off on average (50% of their mean size), with a mean error of +1.8. The other methods' average misses were: PBE0-D3(BJ) 3.3, r²SCAN-D4 2.9, CCSD(T) 2.5 (on 131). Between like-charged cases that differ only in the ion or the ligand, the 2741 changes were off by 67% of their measured mean size, and 92% of the 1754 of a power of ten or more had the right sign. Within one oxidation state, the 2708 changes were off by 67% of their measured mean size, and 92% of the 1736 of a power of ten or more had the right sign. The check of ωB97M-V, whose marks were 2 powers of ten, 50% and 85%, was missed. For the 270 with a ligand that we class, like this one, as binding by one donor, the mean error was +0.3, with a standard deviation of 1.9. For the 78 with this case's charges, the mean error was +2.4, with a standard deviation of 1.8. For the 25 with this ion, the mean error was +1.1, with a standard deviation of 2.6. Too few have this ligand to give an error for those.", "scatter": "Independent searches of one solute's outer waters scatter by about 6 kJ/mol, which here is a standard deviation of about 1.5 in the value.", "log₁₀ K of binding": {"ωB97M-V": 2.8, "PBE0-D3(BJ)": 2.8, "r²SCAN-D4": 2.4}, "agreement": "The 3 methods agree in sign, and span 0.4, or 14% of ωB97M-V's value. They share the structures and the model of the water, whose errors aren't in that spread."}, {"model": "with no outer waters", "equation": "[Cd(C₃H₄N₂)(H₂O)₅]²⁺ + C₃H₄N₂ ⇌ [Cd(C₃H₄N₂)₂(H₂O)₄]²⁺ + H₂O", "known_error": "Against 553 binding constants that were measured, or follow from measured constants, ωB97M-V's values with no outer waters were 9.3 powers of ten off on average (185% of their mean size), with a mean error of +9.3. The other methods' average misses were: PBE0-D3(BJ) 10.0, r²SCAN-D4 10.1, LC-ωPBE-D3(BJ) 10.4, CCSD(T) 9.1 (on 188). Between like-charged cases that differ only in the ion or the ligand, the 2741 changes were off by 121% of their measured mean size, and 93% of the 1754 of a power of ten or more had the right sign. Within one oxidation state, the 2708 changes were off by 120% of their measured mean size, and 93% of the 1736 of a power of ten or more had the right sign. The check of ωB97M-V, whose marks were 2 powers of ten, 50% and 85%, was missed. For the 270 with a ligand that we class, like this one, as binding by one donor, the mean error was +6.9, with a standard deviation of 5.1. For the 78 with this case's charges, the mean error was +4.3, with a standard deviation of 3.5. For the 25 with this ion, the mean error was +6.9, with a standard deviation of 4.5. Too few have this ligand to give an error for those.", "log₁₀ K of binding": {"ωB97M-V": 1.7, "PBE0-D3(BJ)": 2.1, "r²SCAN-D4": 1.4, "LC-ωPBE-D3(BJ)": 2.5}, "agreement": "The 4 methods agree in sign, and span 1.1, or 65% of ωB97M-V's value. They share the structures and the model of the water, whose errors aren't in that spread.", "in_another_continuum": {"ωB97M-V in C-PCM": 2.9}}], "free_energy's_parts_kJ_per_mol": {"ωB97M-V energy in a vacuum": -92.5, "ωB97M-V SMD solvation": 63.9, "B3LYP-D4 nuclear motion, with spin and symmetry": 18.9, "total with no outer waters": -9.7, "ωB97M-V change to the model with outer waters": -6.5, "total with 12 outer waters": -16.2}, "species": [{"species": "[Cd(C₃H₄N₂)(H₂O)₅]²⁺", "spin": "singlet", "coordination_number": 6, "shape": "octahedral", "opposite_each_other": ["H₂O and H₂O", "H₂O and H₂O", "H₂O and ring N of C₃H₄N₂"], "bonds_to_the_centre": [{"donor": "ring N of C₃H₄N₂", "B3LYP-D4_lengths_Å": [2.259], "ωB97M-V_bond_orders": [0.18]}, {"donor": "H₂O", "B3LYP-D4_lengths_Å": [2.335, 2.346, 2.362, 2.364, 2.406], "ωB97M-V_bond_orders": [0.11, 0.1, 0.1, 0.1, 0.08]}], "ωB97M-V_charges_e": {"Cd": 1.58, "C₃H₄N₂": 0.1, "H₂O, on average": 0.06}, "the_ligands'_movable_protons_are_on": {"ring N": 1}, "most_positive_proton": {"on": "O", "ωB97M-V_charge_e": 0.433, "B3LYP-D4_bond_length_Å": 0.971}, "ωB97M-V_levels_eV": {"highest filled": -9.891, "lowest empty": 0.267}, "ωB97M-V_dipole_D": 10.89, "ωB97M-V_SMD_solvation_energy_kJ_per_mol": -837.2, "B3LYP-D4_zero_point_energy_kJ_per_mol": 505.3, "symmetry_number": 4, "searched": {"relaxations by the learned potential": 528, "constitutions ranked by DFT": 31, "forms that DFT began to relax": 10}, "other_forms": [{"form": "[Cd(C₃H₄N₂)(H₂O)₆]²⁺", "spin": "singlet", "shape": "pentagonal bipyramidal", "donors": {"ring N of C₃H₄N₂": 1, "H₂O": 6}, "the_ligands'_movable_protons_are_on": {"ring N": 1}, "free_energy_above_it_with_no_outer_waters_kJ_per_mol": {"ωB97M-V": 7.2, "PBE0-D3(BJ)": 11.5, "r²SCAN-D4": 5.0, "LC-ωPBE-D3(BJ)": 13.9}}, {"form": "[Cd(C₃H₄N₂)(H₂O)₄]²⁺", "spin": "singlet", "shape": "trigonal bipyramidal", "donors": {"ring N of C₃H₄N₂": 1, "H₂O": 4}, "the_ligands'_movable_protons_are_on": {"ring N": 1}, "free_energy_above_it_with_no_outer_waters_kJ_per_mol": {"ωB97M-V": 7.6, "PBE0-D3(BJ)": 5.1, "r²SCAN-D4": 11.3, "LC-ωPBE-D3(BJ)": 3.5}}], "forms_compared_with_outer_waters": {"about": "Each is from its own search, and as DFT left it. Their free energies are by ωB97M-V and the learned potential's vibrations, and are unsure by about 10 kJ/mol. ", "forms": [{"form": "[Cd(C₃H₄N₂)(H₂O)₅]²⁺", "spin": "singlet", "shape": "octahedral", "donors": {"ring N of C₃H₄N₂": 1, "H₂O": 5}, "the_ligands'_movable_protons_are_on": {"ring N": 1}, "free_energy_kJ_per_mol": 0}, {"form": "[Cd(C₃H₄N₂)(H₂O)₆]²⁺", "spin": "singlet", "shape": "pentagonal bipyramidal", "donors": {"ring N of C₃H₄N₂": 1, "H₂O": 6}, "the_ligands'_movable_protons_are_on": {"ring N": 1}, "free_energy_kJ_per_mol": 14}]}, "its_clusters_with_outer_waters": [{"hydrogen_bonds_given_to_the_outer_waters": 11, "hydrogen_bonds_taken_from_them": 5, "ωB97M-V_charge_on_them_e": 0.47, "B3LYP-D4_bonds_to_the_centre_Å": {"ring N of C₃H₄N₂": [2.301], "H₂O": [2.345, 2.346, 2.373, 2.39, 2.405]}, "ωB97M-V_chemical_potential_less_that_with_no_outer_waters_kJ_per_mol": -20.2}]}, {"species": "C₃H₄N₂", "spin": "singlet", "the_ligands'_movable_protons_are_on": {"ring N": 1}, "most_positive_proton": {"on": "N", "ωB97M-V_charge_e": 0.366, "B3LYP-D4_bond_length_Å": 1.018}, "ωB97M-V_most_negative_donor's_charge_e": -0.34, "ωB97M-V_levels_eV": {"highest filled": -9.419, "lowest empty": 1.356}, "ωB97M-V_dipole_D": 3.29, "ωB97M-V_SMD_solvation_energy_kJ_per_mol": -28.4, "B3LYP-D4_zero_point_energy_kJ_per_mol": 186.8, "symmetry_number": 1, "searched": {"relaxations by the learned potential": 132, "constitutions ranked by DFT": 1, "forms that DFT began to relax": 1}, "its_clusters_with_outer_waters": [{"hydrogen_bonds_given_to_the_outer_waters": 1, "hydrogen_bonds_taken_from_them": 2, "ωB97M-V_charge_on_them_e": -0.06, "ωB97M-V_chemical_potential_less_that_with_no_outer_waters_kJ_per_mol": 16.0}, {"hydrogen_bonds_given_to_the_outer_waters": 1, "hydrogen_bonds_taken_from_them": 2, "ωB97M-V_charge_on_them_e": -0.07, "ωB97M-V_chemical_potential_less_that_with_no_outer_waters_kJ_per_mol": 16.1}, {"hydrogen_bonds_given_to_the_outer_waters": 1, "hydrogen_bonds_taken_from_them": 2, "ωB97M-V_charge_on_them_e": -0.06, "ωB97M-V_chemical_potential_less_that_with_no_outer_waters_kJ_per_mol": 13.5}]}, {"species": "[Cd(C₃H₄N₂)₂(H₂O)₄]²⁺", "spin": "singlet", "coordination_number": 6, "shape": "octahedral", "opposite_each_other": ["H₂O and H₂O", "H₂O and ring N of C₃H₄N₂", "H₂O and ring N of C₃H₄N₂"], "bonds_to_the_centre": [{"donor": "ring N of C₃H₄N₂", "B3LYP-D4_lengths_Å": [2.27, 2.274], "ωB97M-V_bond_orders": [0.17, 0.16]}, {"donor": "H₂O", "B3LYP-D4_lengths_Å": [2.365, 2.372, 2.405, 2.427], "ωB97M-V_bond_orders": [0.1, 0.09, 0.09, 0.08]}], "ωB97M-V_charges_e": {"Cd": 1.57, "C₃H₄N₂, on average": 0.09, "H₂O, on average": 0.06}, "the_ligands'_movable_protons_are_on": {"ring N": 2}, "most_positive_proton": {"on": "O", "ωB97M-V_charge_e": 0.432, "B3LYP-D4_bond_length_Å": 0.971}, "ωB97M-V_levels_eV": {"highest filled": -9.864, "lowest empty": 0.358}, "ωB97M-V_dipole_D": 12.08, "ωB97M-V_SMD_solvation_energy_kJ_per_mol": -770.9, "B3LYP-D4_zero_point_energy_kJ_per_mol": 633.1, "symmetry_number": 2, "searched": {"relaxations by the learned potential": 220, "constitutions ranked by DFT": 9, "forms that DFT began to relax": 9}, "other_forms": [{"form": "[Cd(C₃H₄N₂)₂(H₂O)₅]²⁺", "spin": "singlet", "shape": "pentagonal bipyramidal", "donors": {"ring N of C₃H₄N₂": 2, "H₂O": 5}, "the_ligands'_movable_protons_are_on": {"ring N": 2}, "free_energy_above_it_with_no_outer_waters_kJ_per_mol": {"ωB97M-V": 8.0, "PBE0-D3(BJ)": 10.7, "r²SCAN-D4": 5.1, "LC-ωPBE-D3(BJ)": 13.0}}, {"form": "[Cd(C₃H₄N₂)₂(H₂O)₃]²⁺", "spin": "singlet", "shape": "trigonal bipyramidal", "donors": {"ring N of C₃H₄N₂": 2, "H₂O": 3}, "the_ligands'_movable_protons_are_on": {"ring N": 2}, "free_energy_above_it_with_no_outer_waters_kJ_per_mol": {"ωB97M-V": 7.5, "PBE0-D3(BJ)": 3.6, "r²SCAN-D4": 9.9, "LC-ωPBE-D3(BJ)": 2.4}}], "B3LYP-D4_harmonic_wavenumbers_cm⁻¹": "17 25 30 39 50 63 66 69 83 95 99 104 108 112 132 149 154 166 168 174 175 220 239 248 276 329 363 388 392 424 442 479 486 608 610 646 647 701 704 781 781 890 893 922 923 934 936 953 954 1047 1048 1063 1065 1137 1139 1199 1202 1286 1288 1398 1398 1438 1439 1513 1516 1562 1563 1570 1571 1575 1576 3254 3257 3266 3267 3279 3279 3536 3546 3750 3751 3752 3753 3827 3828 3830 3833", "B3LYP-D4_atoms_Å": "Cd 0.000 0.000 0.000; C -2.641 3.436 0.769; C -1.803 3.678 1.852; C -0.840 2.652 1.799; N -1.078 1.848 0.757; N -2.170 2.336 0.145; H -3.523 3.956 0.401; H -1.880 4.483 2.579; H 0.006 2.457 2.456; C 2.775 0.255 1.835; C 3.297 -0.188 3.065; C 2.310 -1.013 3.594; N 1.294 -1.028 2.708; N 1.559 -0.266 1.634; H 3.214 0.919 1.092; H 4.260 0.057 3.507; H 2.257 -1.581 4.521; O 1.407 1.213 -1.475; O 0.760 -1.916 -1.160; O -1.290 -1.512 1.394; O -1.774 0.025 -1.624; H -2.527 1.859 -0.684; H 0.400 -1.521 2.757; H 1.619 0.713 -2.280; H 0.989 2.031 -1.789; H 1.200 -2.539 -0.560; H 0.041 -2.425 -1.571; H -1.553 -2.341 0.962; H -2.117 -1.118 1.715; H -1.454 0.033 -2.540; H -2.359 -0.749 -1.567", "its_clusters_with_outer_waters": [{"hydrogen_bonds_given_to_the_outer_waters": 10, "hydrogen_bonds_taken_from_them": 3, "ωB97M-V_charge_on_them_e": 0.48, "B3LYP-D4_bonds_to_the_centre_Å": {"ring N of C₃H₄N₂": [2.307, 2.313], "H₂O": [2.355, 2.367, 2.385, 2.42]}, "ωB97M-V_chemical_potential_less_that_with_no_outer_waters_kJ_per_mol": -20.5}], "the_first_cluster's_B3LYP-D4_atoms_Å": "Cd 0.000 0.000 0.000; C -2.537 3.133 1.904; C -1.310 3.567 2.398; C -0.363 2.725 1.786; N -0.972 1.848 0.980; N -2.287 2.106 1.066; H -3.553 3.479 2.081; H -1.130 4.378 3.099; H 0.720 2.707 1.893; C 3.014 -0.531 1.266; C 3.725 -0.687 2.471; C 2.769 -0.519 3.467; N 1.591 -0.282 2.854; N 1.722 -0.287 1.517; H 3.370 -0.584 0.239; H 4.785 -0.892 2.599; H 2.839 -0.551 4.553; O 1.398 1.495 -1.165; O 0.733 -2.136 -0.869; O -1.360 -1.337 1.432; O -1.506 -0.133 -1.822; H -2.961 1.562 0.500; H 0.664 -0.128 3.288; H 1.742 1.118 -2.010; H 0.801 2.228 -1.448; H 0.685 -2.736 -0.089; H 0.023 -2.457 -1.478; H -0.852 -2.177 1.525; H -2.259 -1.589 1.098; H -1.163 0.364 -2.609; H -1.551 -1.077 -2.113; O -3.172 -4.162 -0.972; H -2.776 -4.645 -0.203; H -3.809 -4.769 -1.376; O 0.197 -3.602 1.405; H -0.513 -4.291 1.402; H 0.775 -3.804 2.156; O -3.852 0.483 -0.655; H -4.527 0.859 -1.239; H -3.059 0.304 -1.223; O -0.444 3.314 -2.155; H -0.578 2.671 -2.885; H -1.232 3.227 -1.597; O -1.394 -2.774 -2.443; H -1.325 -3.100 -3.352; H -2.054 -3.350 -1.978; O -1.082 -0.060 3.827; H -1.337 -0.493 2.976; H -1.405 0.852 3.755; O -2.053 -5.133 1.323; H -2.624 -4.641 1.970; H -2.102 -6.068 1.574; O -3.863 -1.964 0.575; H -4.027 -1.122 0.091; H -3.738 -2.669 -0.099; O -0.432 1.185 -3.937; H -0.785 1.049 -4.829; H 0.501 0.861 -3.950; O -3.630 -3.534 2.871; H -3.099 -3.061 3.530; H -3.813 -2.868 2.173; O 2.161 0.382 -3.565; H 2.482 -0.507 -3.253; H 2.904 0.789 -4.035; O 2.945 -1.943 -2.449; H 2.977 -2.725 -3.021; H 2.180 -2.096 -1.840"}], "run_times": ["a search by a learned potential (OrbMol-v2, with a cheap continuum), with single points by B3LYP-D4 in C-PCM water in PySCF, 3 runs (3 to 31 atoms): 18 to 899 s each on 8 vCPUs (AMD EPYC).", "relaxation of the likeliest forms by B3LYP-D4 in C-PCM water, in PySCF, 2 runs (31 to 34 atoms): 1,230 to 1,287 s each on 16 vCPUs (AMD EPYC).", "a search by a learned potential (OrbMol-v2, with a cheap continuum), with single points and forces by B3LYP-D4 in C-PCM water in PySCF, 2 runs (28 to 31 atoms): 702 to 811 s each on 8 vCPUs (AMD EPYC, Intel Xeon).", "relaxation of the likeliest forms by B3LYP-D4 in C-PCM water, in PySCF (22 atoms): 362 s on 8 vCPUs (AMD EPYC).", "relaxation of the likeliest forms by B3LYP-D4 in C-PCM water, in PySCF, 2 runs (3 to 9 atoms): 17 to 26 s each on 4 vCPUs (AMD EPYC).", "vibrations by B3LYP-D4 in C-PCM water, in PySCF, 2 runs (3 to 9 atoms): 5 to 80 s each on 4 vCPUs (AMD EPYC, Intel Xeon).", "def2-TZVPD single points in PySCF, in four functionals in SMD water, and in ωB97M-V also in C-PCM and a vacuum, 6 runs (3 to 28 atoms): 11 to 1,099 s each on 4 vCPUs (AMD EPYC, Intel Xeon).", "vibrations by B3LYP-D4 in C-PCM water, in PySCF, 5 runs (22 to 31 atoms): 567 to 1,514 s each on 16 vCPUs (AMD EPYC, Intel Xeon).", "a search of outer waters by a learned potential (OrbMol-v2, with a cheap continuum), 7 runs (45 to 70 atoms): 779 to 2,367 s each on 32 vCPUs (AMD EPYC, Intel Xeon).", "relaxation with outer waters by B3LYP-D4 in C-PCM water, in PySCF, 3 runs (64 to 70 atoms): 803 to 1,786 s each on 32 vCPUs (AMD EPYC, Intel Xeon).", "def2-TZVPD single points in PySCF, in three functionals in SMD water, 3 runs (61 to 67 atoms): 924 to 1,494 s each on 32 vCPUs (AMD EPYC).", "relaxation with outer waters by B3LYP-D4 in C-PCM water, in PySCF, 4 runs (45 to 61 atoms): 387 to 918 s each on 16 vCPUs (AMD EPYC, Intel Xeon).", "vibrations with outer waters by B3LYP-D4 in C-PCM water, in PySCF, 10 runs (45 to 67 atoms): 1,292 to 5,141 s each on 32 vCPUs (AMD EPYC, Intel Xeon).", "def2-TZVPD single points in PySCF, in three functionals in SMD water, 3 runs (45 atoms): 629 to 768 s each on 16 vCPUs (AMD EPYC).", "a search by a learned potential (OrbMol-v2, with a cheap continuum), with single points and forces by B3LYP-D4 in C-PCM water in PySCF (34 atoms): 561 s on 16 vCPUs (Intel Xeon).", "def2-TZVPD single points in PySCF, in four functionals in SMD water, and in ωB97M-V also in C-PCM and a vacuum, 4 runs (28 to 34 atoms): 692 to 1,411 s each on 8 vCPUs (AMD EPYC).", "vibrations by B3LYP-D4 in C-PCM water, in PySCF (34 atoms): 1,344 s on 32 vCPUs (AMD EPYC).", "def2-TZVPD single points in PySCF, in three functionals in SMD water (70 atoms): 1,813 s on 60 vCPUs (AMD EPYC)."]}